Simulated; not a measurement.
{"formula": "CdP4", "space_group": "P2_1/c", "property": "the gap in a hybrid made for molecules, with unscreened exchange at long range", "method": {"name": "a long-range corrected hybrid, starting from the crystal as relaxed in r²SCAN", "program": "dft", "settings": {"hybrid": "CAM-B3LYP"}, "run_in": "CAM-B3LYP", "as_run": ["The DFT code calculated the crystal as relaxed in r²SCAN, with no atom moved, in CAM-B3LYP, which has 19% exact exchange at short range and 65% at long range, with parameters fitted to molecules."], "in_general": "CAM-B3LYP (Yanai et al., 2004) and LC-ωPBE (Vydrov and Scuseria, 2006) lack a crystal's screening. Spin–orbit coupling and zero-point motion are left out. Allowing for those, in our tests CAM-B3LYP's gaps were 1 to 3 eV too wide in semiconductors and main-group oxides, and LC-ωPBE's 4 to 5, reaching 5 and 7 with partly filled d shells. CAM-B3LYP was within about 1 eV in alkali halides and alkaline-earth fluorides. The DFT code gives the levels and the moments. Our own scripts find the band edges, taking levels between the k-mesh's points from a like hybrid of shorter range."}, "notes": ["The DFT code calculated the crystal as relaxed in r²SCAN, with no atom moved, in CAM-B3LYP, which has 19% exact exchange at short range and 65% at long range, with parameters fitted to molecules."], "structure": {"cell": {"a": 5.29, "b": 5.176, "c": 7.662, "beta": 99.48}, "sites": [["Cd", "2a", 0, 0, 0], ["P", "4e", 0.2622, 0.2104, 0.7517], ["P", "4e", 0.3995, 0.602, 0.1002]], "relaxed_in": "r²SCAN", "starting_structure": "a measured one from the Crystallography Open Database"}, "values": {"band_gap_by_CAM-B3LYP_in_eV": 3.61}, "notes_on_the_results": {"notes": ["Band gap (CAM-B3LYP): 3.61 eV, indirect, from Γ to a point near k = (0.11, 0, −0.21). At their nearest, the two edges' k-points lie 0.20 Å⁻¹ apart. The least direct gap is 3.75 eV, at a point near k = (0.05, 0, −0.02). r²SCAN's own gap is 0.62 eV, and its least direct gap is 0.81 eV. Here k is in the reciprocal axes of the conventional cell."]}, "run_times": {"this_calculation": ["CAM-B3LYP single point (10 atoms, 72 k-points): 51 s on 16 vCPUs (Intel Xeon).", "The DFT code, double-range-separated hybrid single point with band energies (10 atoms, 72 k-points, bands at 6 k-points): 93 s on 16 vCPUs (Intel Xeon).", "Together these used 38 vCPU-minutes."]}}